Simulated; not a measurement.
{"formula": "Li5I4Br", "space_group": "P3m1", "property": "orbital make-up of the electronic states", "method": {"name": "r²SCAN+rVV10, with Löwdin's projections of the states", "program": "our DFT code", "known_error": "In our tests on 61 crystals, our DFT code and VASP agreed within 0.05 eV on a centre and 1 point on a share nine times in ten, but another choice of orbitals often changes a share by 10 to 60% of itself, and typically moves a centre by 0.1 eV, or by 0.3 for an early metal's d and 0.7 for a metal's p."}, "notes": ["Our DFT code projects the states on free atoms' orbitals, made orthogonal by Löwdin's method, and our own script averages over energy, so counts and shares are approximate.", "A shell's centre is the mean energy of the middle 80% of its filled states, over all its element's atoms, and its marks are the means around their 10% and 90% points. Its count includes its share of the bonds, so a formally empty shell has one too.", "Energies are from the valence-band top, and states are counted down to −17 eV. A shell may have gaps between its marks, so its centre is a mean and needn't be a level. Weight in a distant band can pull a mark far out, and the centre too.", "The shares of the highest filled and the lowest empty state are means over any states that are degenerate with them. Those within 0.3 eV can differ, since a flatter band nearby can outweigh that state.", "These states are calculated without spin–orbit coupling, which would split Br 4p and I 5p.", "The remaining notes are on the crystal's structure and ground state.", "The gap of a halide in r²SCAN+rVV10 is typically 25 to 35% too narrow, by our tests.", "With spin–orbit coupling a gap in r²SCAN+rVV10 is usually too narrow, so it needn't be nearer the real one than the gap without."], "caution": "Some of these results are doubtful; see the notes after them.", "structure": {"cell": {"a": 4.436, "c": 35.847}, "sites": [["Li", "1a", 0, 0, 0], ["Li", "1a", 0, 0, 0.1897], ["Li", "1a", 0, 0, 0.38], ["Li", "1a", 0, 0, 0.5871], ["Li", "1a", 0, 0, 0.7936], ["Li", "1b", "1/3", "2/3", 0.1036], ["Li", "1b", "1/3", "2/3", 0.2939], ["Li", "1b", "1/3", "2/3", 0.4838], ["Li", "1b", "1/3", "2/3", 0.6903], ["Li", "1b", "1/3", "2/3", 0.8968], ["I", "1a", 0, 0, 0.0769], ["I", "1a", 0, 0, 0.2672], ["I", "1a", 0, 0, 0.4575], ["I", "1a", 0, 0, 0.664], ["I", "1a", 0, 0, 0.8705], ["I", "1b", "1/3", "2/3", 0.5608], ["I", "1b", "1/3", "2/3", 0.7673], ["I", "1b", "1/3", "2/3", 0.9737], ["Br", "1b", "1/3", "2/3", 0.1731], ["Br", "1b", "1/3", "2/3", 0.3634]], "relaxed_in": "r²SCAN+rVV10", "starting_structure": "a calculated one from the Alexandria database"}, "values": {"filled_shells": {"I 5p": {"electrons_per_atom": 5.7, "centre_eV": -1.17, "lower_mark_eV": -2.1, "upper_mark_eV": -0.5}, "Br 4p": {"electrons_per_atom": 5.7, "centre_eV": -1.96, "lower_mark_eV": -2.6, "upper_mark_eV": -1.1}}, "shares_within_0.3_eV_of_the_valence_band_top_percent": {"I 5p": 98, "Br 4p": 1, "the rest": 1}, "shares_within_0.3_eV_of_the_conduction_band_bottom_percent": {"I 5p": 3, "Br 4p": 1, "the rest": 96}, "shares_of_the_highest_filled_state_percent": {"I 5p": 99, "the rest": 1}, "shares_of_the_lowest_empty_state_percent": {"I 5p": 1, "the rest": 98}}, "ground_state": {"method": "r²SCAN+rVV10", "program": "our DFT code", "energy_above_hull_meV_per_atom": 10, "magnetic_order": "none"}, "notes_on_the_results": {"notes": ["The rest of the states lies in shells that aren't named, such as most elements' outer s, or in no orbital, as between the atoms. At the conduction-band bottom it is so large that the named shells are a poor description. Most metals' empty p shells aren't projected on, so their neighbours' counts and shares take in part of that weight."]}, "run_times": {"this_property": ["Our DFT code, r²SCAN+rVV10 single point with density of states (20 atoms, 147 k-points, 675-point k-mesh for the density of states): 2.2 min on 16 vCPUs (Intel Xeon)."]}}